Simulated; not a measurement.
{"material": "amorphous Hf₉₅Ge₅ oxide", "nominal_atomic_percent": {"Ge": 1.67, "Hf": 31.67, "O": 66.67}, "how_its_cells_were_made": "The learned potential PET-MAD-S 1.6 cooled 6 melts of about 99 atoms (starting temperature 4200 to 4500 K) at 92 to 99 K/ps, with its pressure corrected to DFT's, to 45% of their starting temperature, and then to 300 K in a few ps. VASP, in r²SCAN+rVV10 without spin, then relaxed each glass's atoms and volume at 0 K. Springs kept the hot anions from pairing. So fast a quench leaves more disorder than a real glass has, and the composition may really crystallise or unmix.", "cell": "Number 5 of 6. One cell's values scatter about the glass's.", "atoms_in_the_cell": {"Ge": 1, "Hf": 32, "O": 66}, "structure": {"method": "A learned potential's quench, last relaxed in r²SCAN+rVV10 by our DFT code.", "cubic_cell_side_angstrom": 10.575, "positions_angstrom": {"Ge": [[7.56, 6.52, 1.42]], "Hf": [[10.36, 4.99, 0.69], [7.08, 3.17, 2.19], [4.68, 8.34, 2.56], [5.72, 4.18, 5.74], [7.06, 1.53, 7.2], [2.93, 6.16, 10.08], [9.57, 9.95, 5.53], [2.65, 6.36, 6.07], [4.36, 5.13, 2.37], [5.92, 7.12, 9.42], [1.05, 4.61, 3.91], [4.19, 2.23, 3.88], [0.35, 7.71, 7.89], [2.6, 9.59, 5.36], [8.67, 1.6, 10.06], [2.12, 0.03, 2.25], [10.22, 2.06, 2.41], [0.94, 4.26, 7.9], [1.07, 0.4, 8.06], [8.48, 5.4, 7.27], [3.85, 2.05, 7.58], [1.45, 7.36, 2.32], [3.93, 9.72, 8.7], [5.98, 3.77, 9.58], [5.33, 0.46, 1.01], [6.55, 10.44, 4.27], [7.88, 9.03, 8.04], [5.62, 7.51, 5.61], [8.63, 6.76, 4.18], [2.51, 2.64, 0.17], [9.49, 9.54, 2.35], [9.35, 3.02, 5.37]], "O": [[7.57, 3.56, 6.2], [5.55, 3.23, 7.56], [7.08, 5.94, 5.66], [3.96, 7.81, 9.52], [9.96, 8.39, 4.17], [3.72, 9.71, 1.39], [5.96, 1.49, 2.86], [2.51, 8.77, 3.43], [5.62, 3.89, 3.67], [6.59, 2.06, 0.41], [7.01, 5.47, 8.6], [2.97, 0.65, 4.05], [0.44, 2.7, 4.3], [9.78, 3.74, 7.25], [9.91, 9.53, 7.71], [7.43, 10.06, 6.25], [9.07, 1.29, 6.28], [9.01, 3.18, 0.95], [6.0, 1.53, 5.33], [1.08, 6.56, 0.36], [1.71, 9.07, 8.62], [9.0, 0.57, 1.26], [0.73, 9.06, 1.53], [0.29, 0.27, 3.28], [8.55, 5.71, 0.27], [0.86, 10.52, 5.96], [2.82, 0.71, 9.44], [7.82, 0.3, 8.78], [7.66, 5.44, 2.84], [5.87, 4.42, 1.1], [1.2, 7.83, 6.15], [7.72, 8.01, 9.69], [5.3, 0.65, 7.86], [3.68, 1.71, 1.66], [4.15, 2.83, 9.53], [3.7, 8.15, 6.36], [1.82, 2.43, 7.75], [3.91, 2.96, 5.72], [10.15, 5.87, 8.47], [8.48, 10.53, 3.86], [9.68, 5.15, 5.0], [4.73, 5.43, 9.47], [6.2, 9.67, 2.25], [0.73, 3.75, 2.02], [8.49, 7.8, 2.17], [3.07, 3.9, 3.38], [4.91, 6.66, 3.71], [7.18, 8.2, 4.49], [2.1, 6.1, 8.14], [5.44, 9.89, 10.0], [3.36, 6.91, 1.59], [4.85, 9.27, 4.49], [1.09, 4.0, 9.94], [2.16, 6.31, 4.05], [5.93, 7.1, 1.06], [8.94, 7.44, 6.86], [3.16, 4.51, 0.8], [10.52, 6.0, 2.63], [1.59, 4.65, 5.99], [1.16, 1.4, 1.12], [6.05, 8.08, 7.6], [10.41, 1.34, 9.26], [8.52, 2.71, 3.52], [7.7, 2.87, 8.8], [4.57, 5.75, 6.23], [3.1, 0.17, 6.97]]}}, "density": {"method": "The volume that VASP's r²SCAN+rVV10 gave after the learned potential's quench.", "known_error": "It was 4% from the measured density (root mean square) in 45 oxide glasses and dense films.", "g_per_cm3": 9.6}, "thermal_conductivity": {"method": "Calculated by the harmonic theory of Allen and Feldman, in r²SCAN+rVV10 without spin, by our plane-wave PAW DFT code. That relaxed the cell's atoms again at its volume, to 0.003 eV/Å, and found its force constants by perturbation theory, at 500 eV and Γ. They were interpolated to 4×4×4 wavevectors, with the long-ranged forces of the Born charges. A mode's diffusivity sums its couplings to the others by the heat flux, and we gave that sum's delta function a Gaussian's standard deviation of 1.2 meV, which is four spacings of the lower half of the modes. The modes have Bose–Einstein statistics, and the structure is frozen at every temperature. Anharmonicity, the long free paths of sound waves, any electrons' heat and a film's interfaces are left out.", "known_error": "It usually reads low, and it failed its check on films. For about 55 bulk oxide glasses at room temperature, it gave a median 0.8 of the measured value, and 0.65 to 1.1 for eight in ten. About a quarter of those were measured as diffusivities, which we multiplied by our own heat capacities. For 19 oxide and nitride films the median was 0.8 too, but that range was 0.5 to 1.6, and it predicted the changes between one laboratory's films no better than assuming none. In–Zn and In–Ga–Zn oxides read 0.45 to 0.75, and no oxide of Hf or Zr could be checked. Other temperatures are nearly unchecked, and the cold values can be much lower still, as Si₃N₄'s was at 100 K.", "cautions": ["Some of these results are doubtful; see the notes after them."], "at_300_k_w_per_m_k": 0.856, "along_x_y_and_z_at_300_k_w_per_m_k": [0.828, 0.939, 0.8], "by_temperature_w_per_m_k": {"100 K": 0.409, "150 K": 0.571, "200 K": 0.697, "250 K": 0.79, "300 K": 0.856, "400 K": 0.938, "500 K": 0.984, "600 K": 1.01}, "notes_on_the_results": {"cautions": ["In this cell, some interpolated modes away from Γ are imaginary, and are left out."]}}, "dielectric_response": {"method": "Perturbation theory in r²SCAN+rVV10 by our DFT code, on a shifted 2×2×2 mesh, with the ions' part from the harmonic modes at Γ. One soft mode can dominate that part in a cell.", "known_error": "These weren't themselves checked against measurements. In 356 oxide cells both constants were a median 2% above those of a method in VASP, whose static constant erred by about 25% against measured oxides. That one was 1.6 to 1.8 times too high for five of nine films with much La or Zr, and only 0.4 to 0.6 of the four highest measured constants, those of Nb₂O₅, SrTa₂O₆, LaLuO₃ and a bismuth borate.", "electronic_dielectric_constant": 4.45, "static_dielectric_constant": 23.1, "mean_born_charges_e": {"Ge": 3.71, "Hf": 5.0, "O": -2.48}}, "run_times": ["r²SCAN+rVV10 relaxation, perturbation theory with a field and Allen–Feldman sums in our DFT code (99 atoms): 861 s on 16 vCPUs (AMD EPYC)."]}